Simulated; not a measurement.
{"formula": "CaScO(BO3)", "space_group": "Pnma", "property": "barrier to an ion's migration", "of": {"ion": "Ca", "charge": 2, "mechanism": "vacancy", "path": "the easiest"}, "method": {"name": "r²SCAN in a supercell, on paths from nudged elastic bands in the learned potential PET-MAD", "program": "The DFT code, with UPET 0.3.1 and ASE 3.30 for the paths", "known_error": "For doubly charged ions in crystals without moments we have compared only four barriers with measurements, which plain r²SCAN missed by 0.1 to 0.3 eV, three of them too low."}, "notes": ["The barrier is the least energy, above the lowest form of one isolated vacancy, at which the hops that were found join into an endless path. The energy to make the vacancy, its binding to other defects, and zero-point motion are left out.", "The supercell has 84 atoms and repeats every 9.4 Å, with the crystal's lattice held. The vacancy is made by removing Ca²⁺, against a uniform background charge, so no polaron goes with it.", "The potential's own figures come from structures that the learned potential PET-MAD relaxed and DFT didn't. The potential was trained on r²SCAN, and has no notion of charge.", "The search follows a limited number of forms and hops, and can miss a lower path.", "Fixed settings of the search for hops, unless a run says otherwise: BFGS relaxes the defect's forms to 0.015 eV/Å or for 150 steps, whichever comes first. Each hop is first relaxed halfway along, in up to 5 of the roomiest ways past the atoms in between. Only hops that may bear on a barrier, and a few more, get a band, by one of those ways. Another way gets one only if its middle lies below that band's top, so a lower way can be missed. A band starts with 5 to 9 images between its ends, and has springs of 1 eV/Å² and the improved tangent. FIRE moves it to 0.3 eV/Å or for 25 steps, and then, with its top image climbing and looser limits for the others, to 0.04 eV/Å or for 80 steps. A band that passes a resting place is split there. A top image that hasn't settled is then moved on its own, by BFGS. A hop is given up if its ends relax to other places, if over 0.12 eV/Å is left on its top image, or if an atom jumps over 2.2 Å between images. In a larger cell BFGS relaxes each form and saddle to 0.01 eV/Å or for 110 steps, with a saddle kept from moving along its unstable mode, or along its band if none is found. It counts as lost there if its fastest atom's distance to one of its 4 nearest neighbours changes by over 0.3 Å. Any band still running 120 minutes into the search is stopped, and so is any relaxation at 180 minutes.", "Fixed settings of the denser bands in PET-MAD: up to 12 hops that still have no saddle, and may decide the easiest path or the barrier that was asked for, get such bands from two starts, and keep the lower. Those have 7 to 35 images between their ends, whatever number the run has set, and springs of 5 eV/Å². FIRE moves them whole for up to 250 steps, and only then do their top images climb, by BFGS. They are given up 220 minutes into the search, and in this potential the search's other two limits on time are 180 minutes longer than usual.", "The remaining notes are on the crystal's structure and ground state.", "The gap in r²SCAN is typically 20 to 30% too narrow, by our tests."], "caution": "Some of these results are doubtful; see the notes after them.", "structure": {"cell": {"a": 10.273, "b": 3.349, "c": 9.386}, "sites": [["Ca", "4c", 0.089, 0.25, 0.1563], ["Sc", "4c", 0.1085, 0.25, 0.5733], ["B", "4c", 0.1967, 0.25, 0.8649], ["O", "4c", 0.0028, 0.25, 0.3839], ["O", "4c", 0.0636, 0.25, 0.8751], ["O", "4c", 0.2577, 0.25, 0.7339], ["O", "4c", 0.2682, 0.25, 0.9897]], "relaxed_in": "r²SCAN", "starting_structure": "a measured one from the Crystallography Open Database"}, "values": {"barrier_eV": 1.47, "path_crosses_the_crystal": "along b", "hops_calculated_in_DFT": [{"between": "two Ca sites", "length_Å": 3.35, "direction": "along b", "saddle_above_the_lowest_form_eV": 1.47}, {"between": "two Ca sites", "length_Å": 3.84, "saddle_above_the_lowest_form_eV": 1.69}], "neighbours_of_the_moving_ion": {"at_the_limiting_saddle": "2 O at 2.10 to 2.19 Å, 4 more O at 2.47 to 2.59 Å and 2 B at 2.85 Å", "nearest_other_atom_there": "Sc at 3.05 Å", "nearest_O_there_had_they_not_moved": "1.76 to 1.89 Å", "nearest_O_when_it_is_on_its_lattice_site": "7 at 2.31 to 2.65 Å"}, "by_the_learned_potential_alone": {"barrier_without_size_correction_eV": 1.55, "energies_along_the_limiting_hop_without_size_correction_eV": [0.0, 0.39, 1.23, 1.55, 1.24, 0.39, 0.0], "limiting_hop_bows_by_Å": 0.5}}, "ground_state": {"method": "r²SCAN", "program": "dft", "energy_above_hull_meV_per_atom": 0, "magnetic_order": "none"}, "notes_on_the_results": {"notes": ["The barrier isn't corrected for the strain between the defect and its periodic copies, which is often worth 0.1 eV. The potential's correction, from a cell of 168 atoms (13.8 Å), wasn't applied, since not every form and saddle could be followed into that cell. By a sum over point charges, the charge's interaction with its copies makes the barrier too high by about 0.8 eV divided by the static permittivity, which wasn't calculated.", "On the potential's vacancy and saddle, r²SCAN found forces of 0.10 eV/Å (rms). Relaxing them in r²SCAN moved atoms by up to 0.42 Å. That took 1 step for the vacancy and 9 steps for the saddle.", "The estimated force constants at the limiting saddle (the potential's, updated by DFT's forces) had a second negative curvature, so it was pushed along that mode and relaxed again. That moved the hopping Ca by 0.11 Å and other atoms by up to 0.38 Å, and lowered it by 0.10 eV. The path down from the new saddle wasn't followed, and any size correction is that of the potential's own saddle.", "The defect's lowest form was pushed along its own softest mode and relaxed to the same limit, which didn't lower it, so it was left as it was.", "Of 4 candidate hops, the potential has a finished band for each. With no correction for the cell's size, it has the limiting hop's top at 1.55 eV. The lowest hops that this calculation left to the potential are one of 5.43 Å in the ac plane, with its top at 4.60 eV; one of 5.98 Å, at 5.25 eV.", "Joining hops into one network in all three directions takes 4.09 eV with a size correction, by a calculation that rests partly on structures which only the potential relaxed.", "In the supercell the potential has 1.55 eV for the saddle that limits its own easiest path, and on the same structures, with no atom moved, a second potential, PET-OMat, has 1.52 eV.", "Fixed settings of DFT's correction of a hop: it takes up to 10 quasi-Newton steps, which start from the potential's force constants and move no atom over 0.2 Å. They end once the next is predicted to change the energy by under 0.02 eV, or 0.06 after the last that is allowed, and that change is added. A saddle whose first forces reach 0.15 eV/Å (rms) is also tested by a step off it, if any step is left. If a saddle's estimated force constants, after its steps in the semilocal functional, have a curvature under −0.1 eV/Å² besides the hop's own, the atoms are pushed along that mode, by 0.15 Å, and again along the softest sideways mode for as long as its estimated curvature is negative, and relaxed for up to 15 more steps, until the next is predicted to change the energy by under 0.005 eV. The new saddle is kept if it converges with much the same unstable mode and moments, hasn't slid along the hop, and lies over 0.015 eV lower. If one is kept, the defect's lowest form is pushed along its softest mode and relaxed likewise, and is also replaced if it ends that much lower."]}, "run_times": {"this_property": ["The learned potential PET-MAD, relaxations and nudged elastic bands for a vacancy's hops, then single points of the smaller cell in PET-OMat (83 atoms, at least 4 paths, minima and saddles relaxed again with 167 atoms): 11 min on 16 vCPUs (AMD EPYC).", "The learned potential PET-MAD, finite-difference Hessian to precondition DFT's steps, 3 runs (83 atoms): 71 to 90 s each on 4 vCPUs (AMD EPYC), summing to 4.0 min.", "r²SCAN single point, 6 runs (83 atoms, 1 k-point, charged cell): 18 to 24 s each on 4 vCPUs (AMD EPYC), summing to 2.0 min.", "r²SCAN single point, 12 runs (83 atoms, 1 k-point, charged cell): 16 to 61 s each on 4 vCPUs (Intel Xeon), summing to 5.7 min.", "Together these used 3.6 vCPU-hours."]}}